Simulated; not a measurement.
{"formula": "KNbS2", "space_group": "P6_3/mmc", "property": "self-trapping of a carrier as a small polaron", "of": {"carrier": "hole"}, "method": {"name": "r²SCAN supercell at one k-point, searched from several distortions in PBEsol, with the carrier's self-interaction avoided by taking its energy from an orbital of the distorted, neutral cell and its forces from a run with a twentieth of it", "program": "VASP 6.6.1, with our DFT code for the permittivities", "known_error": "In 34 cases in oxides and halides, of which only three were free holes, it agreed with measurement on whether a carrier traps itself."}, "notes": ["A starting distortion around a single atom was calculated for Nb and S, and for no other element."], "caution": "Some of these results are doubtful; see the notes after them.", "structure": {"cell": {"a": 3.463, "c": 15.542}, "sites": [["K", "2a", 0, 0, 0], ["Nb", "2b", 0, 0, 0.25], ["S", "4f", "1/3", "2/3", 0.1512]], "relaxed_in": "r²SCAN", "starting_structure": "a calculated one from the Materials Project"}, "values": {"trapping_energy_eV": 0.0}, "ground_state": {"method": "r²SCAN", "program": "our DFT code", "energy_above_hull_meV_per_atom": 0, "magnetic_order": "none"}, "notes_on_the_results": {"notes": ["The supercell has 72 atoms, and its images lie 10.4 Å apart. In that cell, at one mean-value k-point, away from Γ, VASP relaxed three starting distortions with PBEsol, in which none bound the hole, and then the likeliest of them with r²SCAN. In r²SCAN, at that k-point, the undistorted cell's highest filled orbital is 80% on Nb, 11% on S and 9% on K, counting only what lies within spheres about the atoms.", "No self-trapped hole was found. From the likeliest starting structure it spread too far to count as localised in both functionals, even when the forces that it exerts on the atoms were artificially increased. So the trapping energy is given as 0. A large polaron, wider than the cell, isn't ruled out.", "Another form of this crystal is 5 meV per atom lower, so this one may be unstable to a distortion that this supercell can't hold.", "The remaining notes are on the crystal's structure and ground state.", "At its size, the gap in r²SCAN is typically 20 to 40% too narrow, by our tests, and can be under half the real one."]}, "run_times": {"this_property": ["Our DFT code, r²SCAN single point (8 atoms, 98 k-points): 5 s on 4 vCPUs (Intel Xeon).", "Our DFT code, r²SCAN DFPT Γ-point phonons, permittivity and Born charges with their ground state (8 atoms, 162 k-points, further k-points of its own for the field's response): 16 s on 16 vCPUs (AMD EPYC)."]}}